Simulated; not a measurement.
{"formula": "LaCu2Zn5", "space_group": "Immm", "property": "plasma frequency and Fermi velocity", "method": {"name": "r²SCAN", "program": "The DFT code and BoltzTraP2 26.3.1", "known_error": "In our tests on 28 metals, its plasma frequencies missed the measured ones by 13% in the median and were mostly too high, most of all in the magnets Fe and FeSn, at 1.7 and 2.6 times the measured."}, "notes": ["BoltzTraP2 interpolated the bands from 244 irreducible k-points. The sums over the Fermi surface are at 300 K, without spin–orbit coupling. The plasma frequency is Drude's, unscreened. All electrons are taken to have one mean free path λ, which isn't calculated. Correlations that make electrons heavier are left out."], "values": {"plasma_frequency_eV": 5.48, "rms_fermi_velocity_1e5_m_per_s": 6.48, "resistivity_times_mean_free_path_1e-16_ohm_m2": 11.2, "lowest_plasma_frequency_eV": 4.39, "highest_plasma_frequency_eV": 6.28, "resistivity_times_mean_free_path_along_best_axis_1e-16_ohm_m2": 8.24, "resistivity_times_mean_free_path_along_worst_axis_1e-16_ohm_m2": 16.9}, "structure": {"cell": {"a": 4.018, "b": 7.06, "c": 9.488}, "sites": [["La", "2a", 0, 0, 0], ["Cu", "4j", 0.5, 0, 0.2503], ["Zn", "2d", 0.5, 0, 0.5], ["Zn", "8l", 0, 0.1829, 0.3512]], "relaxed_in": "r²SCAN", "starting_structure": "a calculated one from the Alexandria database"}, "ground_state": {"method": "r²SCAN", "program": "dft", "energy_above_hull_meV_per_atom": 69, "magnetic_order": "none"}, "notes_on_the_results": {"notes": ["The plasma frequency is 6.28 eV along a, 5.60 along c and 4.39 along b, with a root mean square of 5.48. On their own k-mesh, these sums have 0.46 states per eV and atom at the Fermi level.", "The resistivity times λ is 8.24 × 10⁻¹⁶ Ω m² along a, 11.6 along c and 16.9 along b, with a harmonic mean of 11.2."]}, "run_times": {"this_property": ["r²SCAN single point with band energies (8 atoms, 360 k-points, bands at 98 k-points): 25 s on 4 vCPUs (AMD EPYC).", "r²SCAN single point with band energies, 2 runs (8 atoms, 360 k-points): 10 s (bands at 244 k-points) and 12 s (bands at 320 k-points) on 16 vCPUs (AMD EPYC).", "BoltzTraP2, band interpolation and Boltzmann transport, 2 runs (8 atoms, 6 bands): 10 s (98 irreducible k-points) and 11 s (244 irreducible k-points) on 4 vCPUs (AMD EPYC).", "Together these used 8.9 vCPU-minutes."]}}